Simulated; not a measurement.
{"formula": "PtCu4Zn3", "space_group": "Pmma", "property": "relaxed structure and formation energy", "method": {"name": "r²SCAN", "program": "dft", "known_error": "On alloys and other crystals with few anions or none in our tests, it missed measured formation enthalpies by 0.05 eV per atom and volumes by 1.5% on average. Its competing phases and elements may have used any of our builds. Put on one zero, their energies agreed within 0.13 meV per atom in nine of ten, but about one magnetic run in fifty ended in another state."}, "notes": ["A learned potential took the relaxation's first steps, and DFT finished it. No distortion of lower symmetry was looked for, except any that an order of spins or orbitals brings, so the crystal may be unstable against one.", "The values with spin–orbit coupling rest on a further run, with no atom moved. All the others leave it out.", "The hull is built from a list of measured and predicted phases of these elements, in the same method. Most of those were relaxed by a learned potential and then loosely by DFT, which in a few left the potential's cell as it was.", "In our tests the cohesive energies of 22 transition metals missed by 0.4 eV per atom on average, and a compound carries its elements' errors in proportion.", "The states at the Fermi level are averaged over about 0.1 eV.", "A label such as Cu1 counts that element's sites, in the structure's order.", "The formation energy is relative to fcc Pt, fcc Cu and hcp Zn.", "Our list of phases has no other structure of this formula, so none was compared."], "structure": {"cell": {"a": 8.523, "b": 5.305, "c": 4.508}, "sites": [["Pt", "2a", 0, 0, 0], ["Cu", "4h", 0, 0.2557, 0.5], ["Cu", "4k", 0.25, 0.255, 0.1674], ["Zn", "2b", 0, 0.5, 0], ["Zn", "2e", 0.25, 0, 0.6575], ["Zn", "2f", 0.25, 0.5, 0.6541]], "relaxed_in": "r²SCAN", "before_relaxation": {"source": "a calculated one from the Alexandria database", "space_group": "Pmma", "cell": {"a": 8.658, "b": 5.409, "c": 4.539}, "sites": [["Pt", "2a", 0, 0, 0], ["Cu", "4h", 0, 0.2548, 0.5], ["Cu", "4k", 0.25, 0.2542, 0.1582], ["Zn", "2b", 0, 0.5, 0], ["Zn", "2e", 0.25, 0, 0.6526], ["Zn", "2f", 0.25, 0.5, 0.6442]]}}, "values": {"formation_energy_eV_per_atom": -0.181, "energy_above_hull_meV_per_atom": 57, "cohesive_energy_eV_per_atom": 3.39, "band_gap_eV": 0.0, "states_at_fermi_level_per_eV_per_atom": 0.28, "unenhanced_sommerfeld_coefficient_mJ_per_K2_per_mol_of_atoms": 0.67, "density_g_per_cm3": 10.52, "volume_Å3_per_atom": 12.74, "magnetic_order": "none", "formation_energy_with_spin_orbit_eV_per_atom": -0.174, "band_gap_with_spin_orbit_eV": 0.0, "states_at_fermi_level_with_spin_orbit_per_eV_per_atom": 0.29, "dimensions_of_bonding": 3, "is_polar": false, "nearest_neighbours_Å": {"Cu–Zn": 2.55, "Pt–Cu": 2.63}, "neighbours": {"Pt": "8 Cu at 2.63 Å and 4 Zn (2 at 2.63 and 2 at 2.65 Å) [cuboctahedron]", "Cu1": "6 Zn (2 at 2.59, 2 at 2.60 and 2 at 2.62 Å), 4 Cu (1 at 2.59, 2 at 2.61 and 1 at 2.71 Å) and 2 Pt at 2.63 Å [cuboctahedron]", "Cu2": "6 Zn at 2.55 to 2.67 Å, 4 Cu (1 at 2.60, 2 at 2.61 and 1 at 2.71 Å) and 2 Pt at 2.63 Å [anticuboctahedron]", "Zn1": "8 Cu (4 at 2.60 and 4 at 2.61 Å), 2 Zn at 2.64 Å and 2 Pt at 2.65 Å [cuboctahedron]", "Zn2": "8 Cu (2 at 2.59, 4 at 2.62 and 2 at 2.67 Å), 2 Pt at 2.63 Å and 2 Zn at 2.65 Å [anticuboctahedron]", "Zn3": "8 Cu (2 at 2.55, 4 at 2.59 and 2 at 2.65 Å) and 4 Zn (2 at 2.64 and 2 at 2.65 Å) [anticuboctahedron]"}, "lowest_mixture_of_other_formulas": [{"formula": "Cu3Zn", "space_group": "Pm-3m", "share_of_atoms": 0.5, "formation_energy_eV_per_atom": -0.076, "structure_is_by_analogy": true}, {"formula": "PtCuZn2", "space_group": "I4/mmm", "share_of_atoms": 0.5, "formation_energy_eV_per_atom": -0.401, "structure_is_from": "Alexandria"}], "energy_above_that_mixture_meV_per_atom": 57}, "notes_on_the_results": {"notes": ["No lower state came from starting with parallel or opposed spins."]}, "run_times": {"relaxation_and_ground_state": ["The learned potential PET-MAD, first guess at the structure, which DFT may not use (16 atoms): 12 s on 4 vCPUs (AMD EPYC).", "r²SCAN single point, 5 runs (16 atoms): from 23 s (150 k-points, light settings) to 37 s (48 k-points, spin-polarised) on 4 vCPUs (Intel Xeon), summing to 2.6 min.", "r²SCAN single point, 9 runs: from 13 s (16 atoms, 150 k-points, spin-polarised, light settings) to 41 s (32 atoms, 96 k-points, spin-polarised, light settings) on 16 vCPUs, summing to 3.0 min.", "r²SCAN relaxation, 2 runs (16 atoms): 19 s (180 k-points, 6 steps) and 37 s (450 k-points, 5 steps) on 16 vCPUs (Intel Xeon).", "r²SCAN single point with band energies (16 atoms, 224 k-points, bands at 212 k-points): 31 s on 16 vCPUs (Intel Xeon).", "r²SCAN single point with density of states (16 atoms, 108 k-points, 864-point k-mesh for the density of states): 14 s on 16 vCPUs (Intel Xeon).", "r²SCAN+SOC single point with density of states (16 atoms, 108 k-points, 864-point k-mesh for the density of states): 1.7 min on 16 vCPUs (Intel Xeon).", "Together these used 1.9 vCPU-hours."]}}